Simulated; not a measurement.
{"formula": "C7H2BrF4NO", "space_group": "P-1", "property": "band gap under pressure", "method": {"name": "r²SCAN+rVV10, from cells of slightly less and more volume with the shape and atoms relaxed, at 0 K", "program": "dft", "known_error": "In our tests of r²SCAN on nine mostly stiff crystals without moments, the gap's dE/d ln V was on average 1.0 eV from the measured one and its dE/dP 7 meV per GPa, though a soft crystal's error per GPa can be many times that."}, "notes": ["Its molecules, chains or layers are only weakly bound to one another, so the modulus, and any slope per GPa, is rough.", "The remaining notes are on the crystal's structure and ground state.", "In a crystal of molecules, the gap in r²SCAN+rVV10 was typically 35 to 45% narrower than by G₀W₀ in our tests."], "caution": "Some of these results are doubtful; see the notes after them.", "structure": {"cell": {"a": 4.198, "b": 5.9, "c": 15.21, "alpha": 81.23, "beta": 83.19, "gamma": 86.78}, "sites": [["C", "2i", 0.0266, 0.4114, 0.319], ["C", "2i", 0.0289, 0.7289, 0.1962], ["C", "2i", 0.1123, 0.2956, 0.4045], ["C", "2i", 0.1165, 0.6315, 0.2789], ["C", "2i", 0.1525, 0.3895, 0.8512], ["C", "2i", 0.1614, 0.7021, 0.7293], ["C", "2i", 0.248, 0.6071, 0.8124], ["H", "2i", 0.0148, 0.1276, 0.4292], ["H", "2i", 0.4895, 0.3458, 0.5542], ["O", "2i", 0.3502, 0.2495, 0.5285], ["N", "2i", 0.2978, 0.3858, 0.4495], ["Br", "2i", 0.2696, 0.2579, 0.9626], ["F", "2i", 0.1225, 0.9394, 0.1626], ["F", "2i", 0.2643, 0.9102, 0.6947], ["F", "2i", 0.2946, 0.7559, 0.3192], ["F", "2i", 0.4282, 0.7264, 0.8537]], "relaxed_in": "r²SCAN+rVV10", "starting_structure": "a measured one from the Crystallography Open Database"}, "values": {"gap_slope_with_pressure_meV_per_GPa": -128, "gap_slope_with_log_volume_eV": 1.89, "least_direct_gap_slope_with_log_volume_eV": 0.87, "hydrostatic_bulk_modulus_GPa": 14.8}, "ground_state": {"method": "r²SCAN+rVV10", "program": "dft", "energy_above_hull_meV_per_atom": 397, "band_gap_eV": 2.91, "magnetic_order": "none"}, "notes_on_the_results": {"notes": ["With 2% less and more volume (steps of 0.02 in ln V), and the shape and atoms relaxed, the pressure changes by +0.32 and −0.27 GPa, which is a bulk modulus of 14.8 GPa. Each 1% of volume changes a by 0.47%, b by 0.26% and c by 0.21%, and the angles too.", "The r²SCAN+rVV10 gap changes by −39 meV when squeezed and by +37 meV when stretched, so dE/d ln V is 1.89 eV and dE/dP is −128.4 meV per GPa.", "The least direct gap changes by −18 meV when squeezed and by +17 meV when stretched, so its dE/d ln V is 0.87 eV and its dE/dP is −59.0 meV per GPa.", "A slope of under 1 eV in the volume is within the method's error, so even its sign is unsure."]}, "run_times": {"this_property": ["r²SCAN+rVV10 relaxation in a fixed cell, 11 runs (32 atoms, 120 k-points): from 18 s (2 steps) to 84 s (7 steps) on 16 vCPUs (Intel Xeon), summing to 9.3 min.", "r²SCAN+rVV10 single point with band energies, 3 runs (32 atoms, 32 k-points, bands at 74 k-points): 10 to 14 s each on 16 vCPUs (Intel Xeon), summing to 38 s.", "Together these used 2.6 vCPU-hours."]}}